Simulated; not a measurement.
{"formula": "Sr2Zn2As3", "space_group": "C2/m", "property": "large polarons", "method": {"name": "r²SCAN, by Fröhlich's model and Feynman's solution of it, from the band masses, the Born charges and the vibrations at Γ", "program": "dft", "known_error": "In our tests on six simple semiconductors and halides, the electrons' coupling lay within 20% of the value that follows from measurements in five (listed by Devreese, arXiv:cond-mat/0004497) and was half of it in CuCl (whose measured phonon we took from memory), and holes, edges of d or f bands and compounds of Pb, Bi or Po weren't tested."}, "notes": ["Spin–orbit coupling is left out. Where an edge is made of the levels of As, other than s levels, it can change that carrier's mass severalfold, and the other values change with the mass.", "Masses are in electron masses, at the polar phonons' energy from each band edge, and α is the Fröhlich coupling. The model leaves out short-range forces, which can trap a carrier whatever its α.", "Here k is in the reciprocal vectors of the cell that is given."], "caution": "Some of these results are doubtful; see the notes after them.", "values": {"electron_frohlich_coupling": 0.411, "electron_polaron_binding_meV": 9.7, "electron_polaron_mass_m_e": 0.22, "hole_frohlich_coupling": 0.632, "hole_polaron_binding_meV": 15, "hole_polaron_mass_m_e": 0.42, "mean_longitudinal_polar_phonon_meV": 23}, "structure": {"cell": {"a": 16.28, "b": 4.28, "c": 11.967, "beta": 126.31}, "sites": [["Sr", "4i", 0.1069, 0, 0.4505], ["Sr", "4i", 0.2337, 0, 0.8369], ["Zn", "4i", 0.0879, 0, 0.1493], ["Zn", "4i", 0.4618, 0, 0.187], ["As", "4i", 0.109, 0, 0.9563], ["As", "4i", 0.3498, 0, 0.7059], ["As", "4i", 0.4252, 0, 0.3751]], "relaxed_in": "r²SCAN", "starting_structure": "a measured one from the Crystallography Open Database"}, "ground_state": {"method": "r²SCAN", "program": "dft", "energy_above_hull_meV_per_atom": 0, "magnetic_order": "none"}, "notes_on_the_results": {"notes": ["ε∞ is 11.14 and ε₀ is 18.7, and 1/ε∞ − 1/ε₀, as a mean over directions, is 0.0363. The longitudinal polar modes that screen most lie between 18 and 27 meV.", "Electrons, at a point near k = (0.12, 0, 0.23): the conductivity mass is 0.20, and α uses ⟨√m⟩² = 0.22. Summed over the polar modes, α is 0.41, and with a mean phonon of 24 meV the length √(ħ/2mω) is 27.4 Å. The polaron is bound by 9.7 meV, and its mass is 0.22. By direction and band, the masses run from about 0.15 to 0.48 or more, so one mass stands for them only roughly. At 0.17 Å⁻¹ from this edge the band is still within 0.05 eV of it, where even the heaviest fitted mass would put it 0.22 eV away. So these carriers are heavier along that way than the model takes them to be, and their values are rough.", "Holes, at a point near k = (0.5, 0, 0.17): the conductivity mass is 0.36, and α uses ⟨√m⟩² = 0.49. Summed over the polar modes, α is 0.63, and with a mean phonon of 24 meV the length √(ħ/2mω) is 18.1 Å. The polaron is bound by 15.0 meV, and its mass is 0.42. With the band's anisotropy, the coupling is taken to add to the polaron's mass as α = 0.85 would in a round band. By direction and band, the masses run from about 0.16 to 3.0 or more, so one mass stands for them only roughly.", "With so narrow a calculated gap, ε∞ and a light band's mass can be far off, and the polarons' values with them.", "The remaining notes are on the crystal's structure and ground state.", "In r²SCAN, a gap as narrow as this crystal's is often half the real one, or less."]}, "run_times": {"this_property": ["r²SCAN DFPT Γ-point phonons, permittivity and Born charges with their ground state (14 atoms, 120 k-points, further k-points of its own for the field's response): 12 s on one H100 GPU.", "r²SCAN single point with band energies, 2 runs (14 atoms, 81 k-points, bands at 196 k-points): 21 to 23 s each on 16 vCPUs (AMD EPYC).", "r²SCAN single point with band energies, 2 runs (14 atoms, 81 k-points, bands at 10 k-points): 20 to 21 s each on 4 vCPUs (AMD EPYC).", "Together these used 14 vCPU-minutes and 12 s of an H100."]}}